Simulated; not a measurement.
{"formula": "Ag3CuRh2O6", "space_group": "C2/m", "property": "orbital make-up of the electronic states", "method": {"name": "r²SCAN+U (U = 3 eV on Cu), with Löwdin's projections of the states", "program": "our DFT code", "known_error": "In our tests on eleven compounds of Cr to Ni, VASP's U, which acts on other orbitals than our DFT code's, gave the d states 1 to 9 points more of the valence edge, in one made the lowest empty state another band's, and moved the d states' centre up by up to 0.4 eV and the anion's p down by up to 0.6 in the five where those were compared, while another choice of orbitals often changes a share by 10 to 60% of itself."}, "notes": ["Our DFT code projects the states on free atoms' orbitals, made orthogonal by Löwdin's method, and our own script averages over energy, so counts and shares are approximate.", "A shell's centre is the mean energy of the middle 80% of its filled states, over all its element's atoms, and its marks are the means around their 10% and 90% points. Its count includes its share of the bonds, so a formally empty shell has one too.", "What a shell has below the lowest energy that is counted, as in the 2s bands of N, O and F, is left out, so its count can be short.", "Energies are from the Fermi level, and states are counted down to −12 eV. A shell may have gaps between its marks, so its centre is a mean and needn't be a level. Weight in a distant band can pull a mark far out, and the centre too.", "The U lowers the filled states of the shell that it acts on and raises the empty ones, so these figures depend on its size.", "Densities of states are of both spins, and are converged to about 5%, except beside narrow peaks and in dips. Those at the Fermi level are averaged over about 0.1 eV, so beside a steep edge they take in its tail.", "The rest of the states lies in shells that aren't named, such as most elements' outer s, or in no orbital, as between the atoms. Most metals' empty p shells aren't projected on, so their neighbours' counts and shares take in part of that weight.", "The remaining notes are on the crystal's structure and ground state.", "r²SCAN+U can choose the wrong magnetic order, or give one to a crystal that really has none."], "caution": "The crystal's structure or ground state is in some doubt; see the notes after the results.", "structure": {"cell": {"a": 5.247, "b": 9.161, "c": 6.47, "beta": 106.3}, "sites": [["Ag", "2a", 0, 0, 0], ["Ag", "4g", 0, 0.3308, 0], ["Cu", "2d", 0, 0.5, 0.5], ["Rh", "4h", 0, 0.1665, 0.5], ["O", "4i", 0.1145, 0, 0.3382], ["O", "8j", 0.1117, 0.3315, 0.3357]], "relaxed_in": "r²SCAN+U (U = 3 eV on Cu)", "starting_structure": "a calculated one, made by putting other elements into a structure from the Materials Project or the Crystallography Open Database and relaxing it with the learned potential PET-OMat"}, "values": {"filled_shells": {"Ag 4d": {"electrons_per_atom": 9.7, "centre_eV": -3.83, "lower_mark_eV": -5.5, "upper_mark_eV": -2.3}, "Cu 3d": {"electrons_per_atom": 9.1, "centre_eV": -4.64, "lower_mark_eV": -6.8, "upper_mark_eV": -2.3}, "Rh 4d": {"electrons_per_atom": 7.2, "centre_eV": -2.47, "lower_mark_eV": -6.6, "upper_mark_eV": -0.4}, "O 2p": {"electrons_per_atom": 4.9, "centre_eV": -4.55, "lower_mark_eV": -6.9, "upper_mark_eV": -1.3}}, "states_at_the_fermi_level_per_eV_per_atom": 0.2, "mean_states_per_eV_per_atom_in_ranges_from_the_fermi_level": {"−1.5 to 0 eV": 0.71, "−0.3 to 0 eV": 0.51, "0 to 0.3 eV": 0.2, "0 to 1.5 eV": 0.12}, "shares_at_the_fermi_level_percent": {"Rh 4d": 47, "O 2p": 31, "Cu 3d": 9, "Ag 4d": 7, "the rest": 6}, "states_at_the_fermi_level_per_eV_per_atom_of_its_element": {"Ag 4d": 0.055, "Cu 3d": 0.2, "Rh 4d": 0.55, "O 2p": 0.12}}, "ground_state": {"method": "r²SCAN+U", "program": "our DFT code", "energy_above_hull_meV_per_atom": 0, "magnetic_order": "ferromagnetic"}, "notes_on_the_results": {"notes": ["Within 1.5 eV of the Fermi level the density of states, per eV and atom and averaged over about 0.1 eV, is highest (1.25) at −0.60 eV. It stays above half of that from −1.08 to −0.18 eV. Unaveraged, it is under 0.002, as in a gap or a very light band, from about +0.98 to +1.18 eV.", "The remaining notes are on the crystal's structure and ground state.", "The electrons with a U may settle in several states, and this is the lowest that a search found in this cell.", "The crystal comes out as a metal with its U, which suits insulators: a U favours moments, and an order of charges or orbitals that would open a gap can be missed."]}, "run_times": {"this_property": ["Our DFT code, r²SCAN+U single point with density of states (12 atoms, 384 k-points, 2,475-point k-mesh for the density of states, spin-polarised): 1.8 min on 16 vCPUs (AMD EPYC)."]}}